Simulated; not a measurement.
{"formula": "KOH", "space_group": "P2_1/c", "property": "relaxed structure and ground state", "method": {"name": "vdW-DF-cx", "program": "VASP 6.6.1", "in_general": "The crystal is relaxed with density functional theory in VASP, a plane-wave PAW code, using vdW-DF-cx, a nonlocal van der Waals functional, with spin. DFT starts from a learned potential's guess (PET-MAD or PET-OMat) where that lies near the starting structure, and from the starting structure too where the guess goes far. A few collinear magnetic orders are tried wherever a moment survives, and the relaxation keeps the starting symmetry unless such an order lowers it. All this is at 0 K, for perfectly ordered crystals, without zero-point energy, spin–orbit coupling or a Hubbard U. VASP gives the energies, forces and stresses, and our own optimiser moves the atoms and the cell, with the stress corrected for the finite cutoff.", "caveats": ["When hot, KOH is cubic, with its OH ions oriented at random. This is an ordered monoclinic form."]}, "values": {"volume_Å3_per_atom": 13.52, "density_g_per_cm3": 2.3, "formation_energy_eV_per_atom": -1.39, "band_gap_eV": 4.04, "least_direct_gap_eV": 4.06, "magnetic_order": "none"}, "structure": {"cell": {"a": 5.589, "b": 3.949, "c": 7.87, "beta": 110.9}, "sites": [["K", "4e", 0.2194, 0.2491, 0.4303], ["O", "4e", 0.2929, 0.7292, 0.1998], ["H", "4e", 0.4365, 0.6077, 0.7341]], "relaxed_in": "vdW-DF-cx", "starting_structure": "a measured one, of the deuterated compound, from the Crystallography Open Database", "before_relaxation": {"space_group": "P2_1/c", "cell": {"a": 5.903, "b": 3.942, "c": 7.922, "beta": 113.95}, "sites": [["K", "4e", 0.205, 0.243, 0.441], ["O", "4e", 0.266, 0.736, 0.211], ["H", "4e", 0.431, 0.639, 0.737]]}}, "measured": ["Measured at an unlisted temperature: a = 5.903 Å, b = 3.942 Å, c = 7.922 Å and β = 113.95° (Mach et al., Zeitschrift für anorganische und allgemeine Chemie 553, 187, 1987; COD 1538672). That crystal had deuterium in place of hydrogen. The relaxed volume is 3.7% smaller. In the measured cell, the relaxed fractional coordinates put every atom within 0.22 Å of its measured place."], "notes_on_the_results": {"notes": ["Relaxed KOH: space group P2_1/c, 12 atoms in the primitive cell, 13.52 Å³ per atom, 2.30 g/cm³", "Neighbours: K has 7 O at 2.68 to 3.24 Å. O has 1 H at 0.99 Å and 7 K at 2.68 to 3.24 Å. H has 1 O at 0.99 Å, and faces 1 O at 1.94 Å (O–H···O 177°). The shortest K–K distance is 3.53 Å.", "The strongest bonds, judged by their lengths, form a three-dimensional network, which would be layers without the K–O bonds of 3.20 Å or more.", "DFT ends in this structure both from the starting structure and from a learned potential's guess.", "Formation energy: −1.390 eV per atom, from bcc K (space group Im-3m), O₂ molecules and H₂ molecules.", "Magnetism: no moments survive from a start with parallel spins.", "Band gap (vdW-DF-cx): 4.04 eV, indirect, from the zone-boundary point k = (0.5, 0, 0) to Γ. The least direct gap is 4.06 eV, at Γ. Here k is in the reciprocal axes of the conventional cell."]}, "run_times": {"this_calculation": ["VASP, vdW-DF-cx single point, 3 runs (12 atoms): from 37 s (36 k-points, spin-polarised, light settings) to 76 s (120 k-points) on 16 vCPUs, summing to 2.6 min.", "The learned potential PET-OMat, finite-difference Hessian to precondition DFT's relaxation, 2 runs (12 atoms): 10 s each on 4 vCPUs (Intel Xeon).", "VASP, vdW-DF-cx relaxation, 2 runs (12 atoms): 2.1 min (36 k-points, 5 steps) and 3.4 min (24 k-points, 9 steps) on 16 vCPUs.", "VASP, vdW-DF-cx single point with band energies (12 atoms, 60 k-points, bands at 156 k-points): 1.8 min on 16 vCPUs (AMD EPYC).", "Together these used 2.6 vCPU-hours."]}}